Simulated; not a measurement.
{"title": "InCH₃(g) → InCH₃*, on AlN(000-1)-2×2 with Al adatoms", "sort": "adsorption of a growth species", "process": "epitaxy on AlN from the vapour, or its doping, pretreatment or contamination", "equation": "InCH₃(g) → InCH₃*", "surface": "AlN(000-1)-2×2 with Al adatoms: the face that ends in N, with one adatom over a hollow and one rest atom in each 2×2 unit. It is clean. In the equation, * marks a group on the surface.", "molecules": ["monomethylindium"], "series": [{"series": "adsorption of a growth species, as the reaction changes (crystal: AlN; face: (000-1)-2×2 with metal adatoms; cover: none)", "what_changes": "the reaction", "here": "InCH₃(g) → InCH₃*"}, {"series": "adsorption of a growth species, as the crystal changes (reaction: InCH₃(g) → InCH₃*; face: (000-1)-2×2 with metal adatoms; cover: none)", "what_changes": "the crystal", "here": "AlN"}, {"series": "adsorption of a growth species, as the face changes (reaction: InCH₃(g) → InCH₃*; crystal: AlN; cover: none)", "what_changes": "the face", "here": "(000-1)-2×2 with metal adatoms"}], "method": {"slab": "The slab has 8 atomic layers, and was built at the bulk's r²SCAN+rVV10 lattice constants. Its lowest two layers are held, as is the underside's ending of H on three dangling bonds in four and NH₃ on the fourth. The top's reconstruction and cover were chosen, and weren't tested against others. For this record DFT relaxed all but the 45 held atoms of the slab's 120 (Al₅₁N₅₁H₁₈), in a periodic cell of 10.75 by 10.75 Å at 120° (1.00 nm²) that is 27.5 Å high.", "dft": "Plane-wave PAW DFT in our DFT code, with a cutoff of 510 eV (around which the plane waves fade out), a 2×2 mesh of k-points shifted from Γ by 0.5 and 0.5 of a step, Gaussian smearing of 0.02 eV and a dipole correction. Each gas is one molecule in a box, at the same cutoff. Structures were converged on r²SCAN+rVV10's own forces, to 0.03 eV/Å unless a doubt says otherwise, by our optimiser, in which a learned potential only chooses the next point. Each energy is then a single point with a search for lower electronic states, magnetic ones included. The values in HSE06-D3(BJ), rev-vdW-DF2, RPBE and ωB97M-V are such single points on r²SCAN+rVV10's structures, and not those methods' own minima or saddles. RPBE has no dispersion term, so can put a state that dispersion binds, as it does a large adsorbed molecule, far too high.", "search": "Where a state's sites or forms were searched, that was done with the potential PET-MAD (PET-MAD-S 1.6, learned from r²SCAN without spin), with D3(BJ) added. DFT relaxed the lowest few, and its lowest is given, passing over any that were seen to have split or swapped atoms. A lower form may exist. The potential also began with the molecule inside the surface's bonds, and from the forms that like molecules took on like faces."}, "known_errors": ["This sort of step hasn't been checked against measurements. Where 17 of our saddles' energies from the gas were set against experiments, mostly for small molecules on silicon and metals, r²SCAN+rVV10 was off by 0.38 eV on average (70% of their mean size), and too low in 16. On the same structures the error was 0.30 eV (55%) in rev-vdW-DF2, 0.28 eV (51%) in RPBE.", "On our structures, mostly of non-metals, VASP's single points repeated 133 of r²SCAN+rVV10's barriers to 0.008 eV on average (1% of their mean size), and 159 reaction energies to 0.012 eV (1%). A finer k-mesh moved such values by under 0.01 eV on average (under 1%), and by 0.17 eV at most.", "Energies are electronic ones, extrapolated to no smearing, with no zero-point, thermal or entropy terms and no spin–orbit coupling. They hold for this slab and coverage, and the slab's size wasn't varied for this case."], "doubts": ["Some of these results are doubtful; see the notes after them."], "values": [{"quantity": "adsorption energy", "definition": "The energy with the molecule in the lowest place that was found, less that of the surface and the molecule apart, so it's negative where it binds. No path from the gas was calculated. Forms in which its metal takes a lattice atom's site, or its ligand passes to the surface, can lie lower, and were passed over.", "eV": null}], "states": {"about": "All of these are r²SCAN+rVV10's, unless a key names another method. An atom's number is its place in the cell, and a bonded neighbour is any atom within about 1.3 times the sum of the covalent radii, which at a saddle can be a mere contact. A slab's gap and edges are those of the whole thin slab at its k-points, surface states and underside included, so they aren't the material's own. Those points omit Γ, so they can overstate even the slab's gap, and serve only to compare states. Where a molecule has no bound empty level, its LUMO is a state of its box. The dipole is the whole cell's, and is positive where its positive end is on top.", "each": [{"state": "the surface", "formula": "Al₅₁N₅₁H₁₈", "forms_relaxed_by_dft": 1, "gap_eV": {"r²SCAN+rVV10": 1.78, "HSE06-D3(BJ)": 2.39}, "band_edges_from_the_vacuum_eV": {"r²SCAN+rVV10": {"highest_filled": -4.39, "lowest_empty": -2.61}, "HSE06-D3(BJ)": {"highest_filled": -4.72, "lowest_empty": -2.34}}, "dipole_e_Å": 0.96}, {"state": "InCH₃ in the gas", "formula": "InCH₃", "bonded_neighbours_Å": {"In1": "C2 2.23", "C2": "H4 1.09, H5 1.09, H3 1.09, In1 2.23"}, "bader_charges_e": {"In1": 0.51, "C2": -0.44}, "homo_lumo_gap_eV": {"r²SCAN+rVV10": 2.76, "HSE06-D3(BJ)": 3.22}}, {"state": "InCH₃ on the surface", "formula": "Al₅₁InCH₂₁N₅₁", "forms_relaxed_by_dft": 4, "bonded_neighbours_Å": {"In121": "C122 2.14, N3 2.30, N2 2.30, N12 2.38, Al118 3.22", "C122": "H124 1.09, H125 1.09, H123 1.09, In121 2.14"}, "bader_charges_e": {"In121": 1.33, "C122": -0.34}, "gap_eV": {"r²SCAN+rVV10": 1.79, "HSE06-D3(BJ)": 2.41}, "band_edges_from_the_vacuum_eV": {"r²SCAN+rVV10": {"highest_filled": -4.68, "lowest_empty": -2.89}, "HSE06-D3(BJ)": {"highest_filled": -5.04, "lowest_empty": -2.63}}, "dipole_e_Å": 0.79, "positions_Å": "N2 7.27 -0.02 16.38; N3 9.82 1.46 16.38; N12 9.78 -1.43 16.29; Al118 7.32 2.81 18.23; In121 8.94 0.04 17.96; C122 9.25 -0.52 20.01; H123 9.87 -1.41 20.03; H124 9.74 0.29 20.53; H125 8.28 -0.72 20.47"}]}, "notes_on_the_results": {"doubts": ["As DFT relaxed the state “InCH₃ on the surface”, Al118–In121 formed.", "With the molecule on it, the slab's own N2–Al118 and N3–Al118 parted, so the adsorption energy includes that opening."]}, "run_times": ["relaxations with the learned potential PET-MAD and D3(BJ), 4 runs (125 atoms): 225 to 389 s each on 8 vCPUs (AMD EPYC, Intel Xeon).", "r²SCAN+rVV10 relaxation in our DFT code, with the learned potential PET-MAD choosing the steps, 5 runs (120 to 125 atoms): 48 to 142 s each on 16 vCPUs (AMD EPYC, Intel Xeon).", "r²SCAN+rVV10 single point in our DFT code, with a search for lower electronic states, 5 runs (120 to 125 atoms): 63 to 328 s each on 16 vCPUs (AMD EPYC, Intel Xeon).", "rev-vdW-DF2 single point in our DFT code, with a search for lower electronic states, 2 runs (120 to 125 atoms): 45 to 90 s each on 16 vCPUs (AMD EPYC, Intel Xeon).", "RPBE single point in our DFT code, with a search for lower electronic states, 2 runs (120 to 125 atoms): 54 to 108 s each on 16 vCPUs (Intel Xeon, Intel Xeon 6975P-C).", "HSE06-D3(BJ) single point in our DFT code, with a search for lower electronic states (120 atoms): 582 s on 16 vCPUs (Intel Xeon).", "ωB97M-V single point in our DFT code, with a search for lower electronic states (120 atoms): 1,142 s on 16 vCPUs (AMD EPYC).", "r²SCAN+rVV10 relaxation of a molecule in our DFT code, with the learned potential PET-MAD choosing the steps (5 atoms): 15 s on 8 vCPUs (AMD EPYC).", "r²SCAN+rVV10 single point of a molecule in our DFT code, with a search for lower electronic states (5 atoms): 22 s on 8 vCPUs (AMD EPYC).", "rev-vdW-DF2 single point of a molecule in our DFT code, with a search for lower electronic states (5 atoms): 11 s on 8 vCPUs (AMD EPYC).", "RPBE single point of a molecule in our DFT code, with a search for lower electronic states (5 atoms): 6 s on 8 vCPUs (AMD EPYC).", "HSE06-D3(BJ) single point of a molecule in our DFT code, with a search for lower electronic states (5 atoms): 13 s on 8 vCPUs (AMD EPYC).", "ωB97M-V single point of a molecule in our DFT code, with a search for lower electronic states (5 atoms): 35 s on 8 vCPUs (AMD EPYC).", "HSE06-D3(BJ) single point in our DFT code, with a search for lower electronic states (125 atoms): 25 s on one H100.", "ωB97M-V single point in our DFT code, with a search for lower electronic states (125 atoms): 50 s on one H100."]}